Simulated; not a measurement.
{"formula": "Sr2TaWO6", "space_group": "Fm-3m", "property": "relaxed structure and formation energy", "method": {"name": "r²SCAN+U (U = 3 eV on W)", "program": "dft", "known_error": "On oxides and halides with a U in our tests, it missed measured formation enthalpies by 0.03 eV per atom and volumes by 1% on average. Its competing phases and elements may have used any of our builds. Put on one zero, their energies agreed within 0.13 meV per atom in nine of ten, but about one magnetic run in fifty ended in another state."}, "notes": ["A learned potential took the relaxation's first steps, and DFT finished it. No distortion of lower symmetry was looked for, except any that an order of spins or orbitals brings, so the crystal may be unstable against one.", "The values with spin–orbit coupling rest on a further run, with no atom moved and the spins started along c. All the others leave it out.", "The hull is built from a list of measured and predicted phases of these elements, in the same method. Most of those were relaxed by a learned potential and then loosely by DFT, which in a few left the potential's cell as it was.", "The energies of the metals with a U, and of O₂, F₂ and Cl₂, each have a shift that is fitted to measured formation enthalpies.", "The formation energy is relative to fcc Sr (ferromagnetic in r²SCAN, unlike the real metal; the moments lower that metal by about 8 meV per Sr atom), bcc Ta, W's fitted energy and O₂'s fitted energy.", "Our list of phases has no other structure of this formula, so none was compared.", "Its gap is called direct or indirect in the zone of the magnetic cell, which is twice as large as the crystal's primitive cell and folds its bands.", "The formation energy isn't corrected for spin–orbit coupling.", "The gap in r²SCAN+U may be too narrow, but a U on Mo or W can also open a gap in a crystal that is really a metal.", "The magnetic orders were compared without spin–orbit coupling, which is strong on W, and can change which is lowest.", "r²SCAN+U can choose the wrong magnetic order, or give one to a crystal that really has none."], "caution": "Some of these results are doubtful; see the notes after them.", "structure": {"cell": {"a": 8.1}, "sites": [["Sr", "8c", 0.25, 0.25, 0.25], ["W", "4a", 0, 0, 0], ["Ta", "4b", 0.5, 0.5, 0.5], ["O", "24e", 0.2564, 0, 0]], "relaxed_in": "r²SCAN+U (U = 3 eV on W)", "before_relaxation": {"source": "a guess, made by putting other elements into a known structure and scaling its cell", "space_group": "Fm-3m", "cell": {"a": 8.204}, "sites": [["Sr", "8c", 0.25, 0.25, 0.25], ["W", "4a", 0, 0, 0], ["Ta", "4b", 0.5, 0.5, 0.5], ["O", "24e", 0.2509, 0, 0]]}}, "values": {"formation_energy_eV_per_atom": -2.991, "energy_above_hull_meV_per_atom": 74, "band_gap_eV": 1.09, "gap_is_direct": false, "least_direct_gap_eV": 1.74, "density_g_per_cm3": 7.95, "volume_Å3_per_atom": 13.29, "magnetic_order": "antiferromagnetic", "kind_of_order_is_decided_in_this_method": true, "net_moment_μB_per_formula_unit": 0.0, "band_gap_with_spin_orbit_eV": 1.1, "dimensions_of_bonding": 3, "is_polar": false, "nearest_neighbours_Å": {"Ta–O": 1.97, "W–O": 2.08, "Sr–O": 2.86}, "neighbours": {"Sr": "12 O at 2.86 Å [SrO₁₂ cuboctahedron]", "W": "6 O at 2.08 Å [WO₆ octahedron]", "Ta": "6 O at 1.97 Å [TaO₆ octahedron]", "O": "1 Ta at 1.97 Å, 1 W at 2.08 Å (Ta–O–W 180°) and 4 Sr at 2.86 Å"}, "shortest_distances_of_other_pairs_Å": {"Sr–W": 3.51, "Sr–Ta": 3.51}, "lowest_mixture_of_other_formulas": [{"formula": "Sr5Ta4O15", "space_group": "P-3c1", "share_of_atoms": 0.6, "formation_energy_eV_per_atom": -3.421, "structure_is_from": "the Materials Project"}, {"formula": "Sr7W4O19", "space_group": "C2/m", "share_of_atoms": 0.25, "formation_energy_eV_per_atom": -2.918, "structure_is_from": "the Materials Project"}, {"formula": "SrWO4", "space_group": "I4_1/a", "share_of_atoms": 0.1, "formation_energy_eV_per_atom": -2.828, "structure_is_from": "the Materials Project"}, {"formula": "W", "share_of_atoms": 0.05}], "energy_above_that_mixture_meV_per_atom": 74}, "notes_on_the_results": {"notes": ["Through its 12 O, Sr shares faces with 6 Sr, 4 W and 4 Ta, and corners with 12 Sr. Through its 6 O, W shares faces with 8 Sr, and corners with 6 Ta. Through its 6 O, Ta shares faces with 8 Sr, and corners with 6 W.", "The lowest calculated mixture of competing phases rests on the fitted energy of W, with which that metal's compounds are usually off by 0.1 eV for each of its atoms, and seldom by over 0.3. Alloys and other metal-rich compounds of W are left out in r²SCAN+U, and one of them might lower the mixture.", "Occupations of the d shells' natural orbitals, out of 1 for each spin, with U = 3 eV on W: W, majority 0.96, 0.94 × 2, 0.29, 0.28 and minority 0.26 × 2, 0.14 × 2, 0.13."]}, "run_times": {"relaxation_and_ground_state": ["The learned potential PET-MAD, first guess at the structure, which DFT may not use (10 atoms): 11 s on 4 vCPUs (AMD EPYC).", "r²SCAN+U single point, 7 runs (spin-polarised): from 7 s (10 atoms, 4×4×4 k-mesh) to 12 s (20 atoms, 32 k-points, light settings) on 4 vCPUs (AMD EPYC), summing to 65 s.", "r²SCAN+U single point, 2 runs (spin-polarised): 9 s (20 atoms, 150 k-points) and 13 s (40 atoms, 16 k-points, light settings) on 16 vCPUs (AMD EPYC).", "r²SCAN+U search for the lowest filling of the orbitals (10 atoms, 3×3×3 k-mesh, spin-polarised, light settings): 7 s on 4 vCPUs (AMD EPYC).", "r²SCAN+U relaxation, 2 runs (spin-polarised): 10 s (20 atoms, 36 k-points, 5 steps) and 12 s (10 atoms, 7×7×7 k-mesh, 6 steps) on 16 vCPUs (AMD EPYC).", "r²SCAN+U single point (10 atoms, 4×4×4 k-mesh, light settings): 3 s on 4 vCPUs (AMD EPYC).", "r²SCAN+U relaxation, 2 runs (10 atoms): 6 s (4×4×4 k-mesh, 5 steps) and 14 s (7×7×7 k-mesh, 3 steps) on 4 vCPUs (AMD EPYC).", "r²SCAN+U single point with band energies, 3 runs (20 atoms, 150 k-points, spin-polarised): from 15 s (bands at 18 k-points) to 24 s (bands at 66 k-points) on 16 vCPUs (AMD EPYC), summing to 57 s.", "r²SCAN+U single point with band energies (20 atoms, 36 k-points, bands at 12 k-points, spin-polarised): 22 s on 4 vCPUs (AMD EPYC).", "r²SCAN+U+SOC single point with band energies (20 atoms, 36 k-points, bands at 12 k-points): 24 s on 16 vCPUs (AMD EPYC).", "Together these used 42 vCPU-minutes."]}}